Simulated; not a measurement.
{"formula": "Na4ZnAs2", "space_group": "R-3m", "property": "spin–orbit splittings at the band edges", "method": {"name": "r²SCAN with spin–orbit coupling", "program": "dft", "known_error": "In our tests on 11 semiconductors with no atom heavier than tellurium, r²SCAN's split-off energies were typically 5% under the measured ones (in Carrier and Wei, arXiv:cond-mat/0403409), while its gaps are usually too narrow, and its spin splittings have had only one test against measurement (Sakano et al., arXiv:1205.3005)."}, "notes": ["The bands, and so the gap, were made self-consistent with spin–orbit coupling, with no atom moved.", "The crystal has an inversion, which with time reversal keeps every level twofold, so no band's spins are split.", "Coordinates of k are in the reciprocal axes of the conventional cell."], "caution": "The crystal's structure or ground state is in some doubt; see the notes after the results.", "values": {"r²SCAN_gap_without_the_coupling_eV": 1.04, "r²SCAN_gap_with_the_coupling_eV": 0.96, "valence_top_at": "zone-boundary point k = (0, 0, 1.5)", "conduction_bottom_at": "Γ", "valence_spin_splitting_meV": 0, "valence_spin_splitting_coefficient_α_eV_Å": 0, "conduction_spin_splitting_meV": 0, "conduction_spin_splitting_coefficient_α_eV_Å": 0}, "structure": {"cell": {"a": 5.051, "c": 25.02}, "sites": [["Na", "6c", 0, 0, 0.2086], ["Na", "6c", 0, 0, 0.3957], ["Zn", "3a", 0, 0, 0], ["As", "6c", 0, 0, 0.0909]], "relaxed_in": "r²SCAN+rVV10", "starting_structure": "a calculated one, made by putting other elements into a structure from the Materials Project or the Crystallography Open Database and relaxing it with the learned potential PET-OMat"}, "ground_state": {"method": "r²SCAN+rVV10", "program": "dft", "energy_above_hull_meV_per_atom": 14, "magnetic_order": "none"}, "notes_on_the_results": {"notes": ["Without the coupling, neither edge is a threefold level that lies clear of the other bands, so no split-off energy is given.", "The remaining notes are on the crystal's structure and ground state.", "At its size, the gap in r²SCAN+rVV10 is typically 20 to 40% too narrow, by our tests, and can be under half the real one."]}, "run_times": {"this_property": ["r²SCAN single point, 2 runs (7 atoms): 4 s (49 k-points) and 8 s (242 k-points) on 4 vCPUs (Intel Xeon).", "r²SCAN single point with band energies, 2 runs (7 atoms, 49 k-points): 6 s (bands at 6 k-points) and 7 s (bands at 35 k-points) on 4 vCPUs (Intel Xeon).", "r²SCAN+SOC single point with band energies (7 atoms, 49 k-points, with a search for the band edges over many further k-points): 5 s on 16 vCPUs (Intel Xeon).", "Together these used 3.0 vCPU-minutes."]}}